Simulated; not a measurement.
{"formula": "ZnS", "space_group": "P3m1", "property": "orbital make-up of the electronic states", "method": {"name": "r²SCAN, with Löwdin's projections of the states", "program": "our DFT code", "known_error": "In our tests on 61 crystals, our DFT code and VASP agreed within 0.05 eV on a centre and 1 point on a share nine times in ten, but another choice of orbitals often changes a share by 10 to 60% of itself, and typically moves a centre by 0.1 eV, or by 0.3 for an early metal's d and 0.7 for a metal's p."}, "notes": ["Our DFT code projects the states on free atoms' orbitals, made orthogonal by Löwdin's method, and our own script averages over energy, so counts and shares are approximate.", "A shell's centre is the mean energy of the middle 80% of its filled states, over all its element's atoms, and its marks are the means around their 10% and 90% points. Its count includes its share of the bonds, so a formally empty shell has one too.", "In our tests against measurement (in arXiv:1505.05245 and arXiv:2007.11150), r²SCAN put the d states of Zn and Cd 1.6 to 3.2 eV too high.", "Energies are from the valence-band top, and states are counted down to −17 eV. A shell may have gaps between its marks, so its centre is a mean and needn't be a level. Weight in a distant band can pull a mark far out, and the centre too.", "The shares of the highest filled and the lowest empty state are means over any states that are degenerate with them. Those within 0.3 eV can differ, since a flatter band nearby can outweigh that state.", "The remaining notes are on the crystal's structure and ground state.", "The gap in r²SCAN is typically 20 to 30% too narrow, by our tests."], "caution": "Some of these results are doubtful; see the notes after them.", "values": {"filled_shells": {"Zn 3d": {"electrons_per_atom": 10.0, "centre_eV": -6.13, "lower_mark_eV": -6.5, "upper_mark_eV": -5.2}, "S 3p": {"electrons_per_atom": 5.2, "centre_eV": -2.63, "lower_mark_eV": -5.8, "upper_mark_eV": -0.8}}, "shares_within_0.3_eV_of_the_valence_band_top_percent": {"S 3p": 88, "Zn 3d": 10, "the rest": 2}, "shares_within_0.3_eV_of_the_conduction_band_bottom_percent": {"S 3p": 5, "the rest": 95}, "shares_of_the_highest_filled_state_percent": {"S 3p": 89, "Zn 3d": 10, "the rest": 1}, "shares_of_the_lowest_empty_state_percent": {"the rest": 100}}, "structure": {"cell": {"a": 3.81, "c": 56.044}, "sites": [["Zn", "1a", 0, 0, 0], ["Zn", "1a", 0, 0, 0.1112], ["Zn", "1a", 0, 0, 0.2778], ["Zn", "1a", 0, 0, 0.4444], ["Zn", "1a", 0, 0, 0.6666], ["Zn", "1a", 0, 0, 0.7778], ["Zn", "1b", "1/3", "2/3", 0.0556], ["Zn", "1b", "1/3", "2/3", 0.2222], ["Zn", "1b", "1/3", "2/3", 0.3888], ["Zn", "1b", "1/3", "2/3", 0.5555], ["Zn", "1b", "1/3", "2/3", 0.7222], ["Zn", "1b", "1/3", "2/3", 0.8889], ["Zn", "1c", "2/3", "1/3", 0.1667], ["Zn", "1c", "2/3", "1/3", 0.3333], ["Zn", "1c", "2/3", "1/3", 0.4999], ["Zn", "1c", "2/3", "1/3", 0.6111], ["Zn", "1c", "2/3", "1/3", 0.8333], ["Zn", "1c", "2/3", "1/3", 0.9445], ["S", "1a", 0, 0, 0.0416], ["S", "1a", 0, 0, 0.1528], ["S", "1a", 0, 0, 0.3194], ["S", "1a", 0, 0, 0.486], ["S", "1a", 0, 0, 0.7082], ["S", "1a", 0, 0, 0.8194], ["S", "1b", "1/3", "2/3", 0.0973], ["S", "1b", "1/3", "2/3", 0.2639], ["S", "1b", "1/3", "2/3", 0.4305], ["S", "1b", "1/3", "2/3", 0.5972], ["S", "1b", "1/3", "2/3", 0.7639], ["S", "1b", "1/3", "2/3", 0.9306], ["S", "1c", "2/3", "1/3", 0.2084], ["S", "1c", "2/3", "1/3", 0.3749], ["S", "1c", "2/3", "1/3", 0.5415], ["S", "1c", "2/3", "1/3", 0.6527], ["S", "1c", "2/3", "1/3", 0.8749], ["S", "1c", "2/3", "1/3", 0.9861]], "relaxed_in": "r²SCAN", "starting_structure": "a calculated one from the Materials Project"}, "ground_state": {"method": "r²SCAN", "program": "our DFT code", "energy_above_hull_meV_per_atom": 0, "magnetic_order": "none"}, "notes_on_the_results": {"notes": ["The rest of the states lies in shells that aren't named, such as most elements' outer s, or in no orbital, as between the atoms. At the conduction-band bottom it is so large that the named shells are a poor description. Most metals' empty p shells aren't projected on, so their neighbours' counts and shares take in part of that weight."]}, "run_times": {"this_property": ["Our DFT code, r²SCAN single point with density of states (36 atoms, 192 k-points, 867-point k-mesh for the density of states): 4.0 min on 16 vCPUs (AMD EPYC)."]}}